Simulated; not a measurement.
{"step": "CH2NH2* → CH2* + NH2*", "face": "NiSi₂(111)", "about": "Part of a network of reactions for the thermal atomic layer deposition of NiSi2 on itself. The slab was cut from the crystal at rev-vdW-DF2's lattice (a = 5.437 Å), and is 10.9 Å thick, with its lowest 50% of atoms held and Si outermost. In rev-vdW-DF2 it had the lowest surface energy of 18 endings of 9 low-index faces that aren't polar, each in its smallest cell, at chemical potentials midway between those of the film's equilibria with its two neighbouring solids. In rev-vdW-DF2's tests of this slab with Cl, CO and an adatom, a finer k-mesh than the energies' moved an energy of adsorption by up to 0.02 eV (2.5%), a wider cell (where the site was the same) by 0.009 eV (1.1%), and more held layers by 0.01 eV (1.2%), where the percentages are of those energies' mean size.", "method": "Plane-wave PAW DFT in our DFT code. rev-vdW-DF2 made the structures and vibrations, from starts that learned potentials proposed, and r²SCAN+rVV10, optB88-vdW and RPBE are single points on those structures. optB88-vdW is close kin to rev-vdW-DF2, so their agreement shows little, and RPBE has no dispersion, so it binds large fragments too weakly. A star marks what is adsorbed. Each fragment is alone in its cell on a clean face, where a film that grows is crowded and rough. Energies are electronic, with no zero-point energy unless they say so. The slab is Ni36Si72, with its lowest 54 atoms held, in a cell of 1.15 nm² by 27.5 Å, with a dipole correction. Its k-mesh is 2×2 shifted for structures and 3×3 shifted for energies, which are extrapolated from a Gaussian smearing of 0.2 eV. Each energy had a search for lower electronic states. rev-vdW-DF2's also tested for a magnet, and the other methods have spin only where it found one. Wavenumbers are with the slab held still, so by the reduced mass the stretch of a bond to one of its atoms is too low, by up to about half where that atom is much the lighter. Reactants and products are each at their lowest found, and apart, from runs that aren't among those timed here. Atoms count as bonded within 1.22 times the sum of their covalent radii plus 0.1 Å, and hollows of different stacking aren't told apart.", "search": "The learned potential PET-MAD began 18 scans and 40 guesses with the bonds half made, and refined the lowest, which it also tried at 24 other places. Another learned potential climbed from 32 copies of the lowest tops. DFT tried 1 of the lowest paths, and a lower one may exist. Moves between sites and conformers are taken to be faster than the step. One calculator jumped between all these structures, which is the likely cause of any warning on its trajectory's energy.", "known_errors": ["Against 15 barriers of small molecules on Ru, Rh, Ir and NiAl, derived from measurements (three are those of functionals that match molecular beams, one of them RPBE), the mean absolute error was 0.41 eV (46% of the mean size) in rev-vdW-DF2, 0.50 (55%) in r²SCAN+rVV10, 0.35 (39%) in optB88-vdW and 0.16 (18%) in RPBE. On average rev-vdW-DF2 put the 7 from the gas 0.56 eV (77%) too low, the 5 splittings on the surface 0.29 eV (31%) too low and the 3 recombinations 0.28 eV (22%) too high. In rev-vdW-DF2, 29 differences between them of over 0.2 eV (0.87 on average) were 58% off, and 86% had the right sign. So rev-vdW-DF2 missed our pass mark (0.2 eV and 25%, with differences under 50% off and 85% right in sign). RPBE met it. Trends between faces are barely tested. No measured case had a halogen, a precursor or a large ligand, or was on Mo or a silicide.", "A random 162 steps were searched again on PET-MAD alone, about three times as hard and from another seed. In rev-vdW-DF2 its top was over 0.1 eV lower (about 14% of a typical barrier) in 24, and that much higher in 11. Only 10 of the lower ones were converged saddles that lead to the products, and those were at most 0.5 eV lower.", "As a test of the program alone, VASP made r²SCAN+rVV10 single points on the same structures for 1099 steps of smaller fragments without spin. Its barriers differed from our DFT code's by a mean 0.004 eV (0.6% of their mean size), and by at most 0.03."], "outcome": "The top is a saddle that was converged on DFT's forces, with a negative curvature along its mode. DFT relaxations from its two sides gave the structures before and after it. Those could stop at 0.05 eV/Å, so either may be a shelf and no true minimum.", "top_above_the_reactants_eV": {"rev-vdW-DF2": 0.96, "r²SCAN+rVV10": 1.0, "optB88-vdW": 0.91, "RPBE": 1.08, "range": "0.17 eV, 17% of their mean size (0.09 eV without RPBE)"}, "reaction_energy_eV": {"rev-vdW-DF2": -0.26, "r²SCAN+rVV10": -0.34, "optB88-vdW": -0.29, "RPBE": -0.14, "range": "0.20 eV, 78% of their mean size (0.08 eV without RPBE)", "signs": "agree"}, "rates": {"about": "By transition-state theory, at kT/h over the highest in free energy of the top and the two sides, with no tunnelling, diffusion or count of equivalent paths. Where two fragments meet, a constant is per site, and is to be multiplied by both coverages. The adsorbate's atoms vibrate harmonically on a rigid slab, with imaginary modes and those under 50 cm⁻¹ raised to that, which understates the entropy of what is loosely bound.", "°C": [200, 300, 400], "forward": {"rev-vdW-DF2_zero_point_change_to_the_top_eV": -0.1, "rev-vdW-DF2_prefactor_over_the_top_at_300_°C_per_s": "2.3e+12", "log10_rate_constant_per_s": {"rev-vdW-DF2": [3.1, 4.8, 6.0], "r²SCAN+rVV10": [2.7, 4.5, 5.7], "optB88-vdW": [3.6, 5.2, 6.3], "RPBE": [1.8, 3.7, 5.0], "range": [1.8, 1.5, 1.3], "range_without_RPBE": [0.9, 0.7, 0.6]}}, "backward": {"rev-vdW-DF2_zero_point_change_to_the_top_eV": 0.01, "rev-vdW-DF2_prefactor_over_the_top_at_300_°C_per_s": "1.6e+12", "log10_rate_constant_per_s": {"rev-vdW-DF2": [-0.8, 1.4, 3.0], "r²SCAN+rVV10": [-2.2, 0.3, 2.1], "optB88-vdW": [-0.7, 1.6, 3.1], "RPBE": [-0.9, 1.4, 3.0], "range": [1.5, 1.3, 1.0], "range_without_RPBE": [1.5, 1.3, 1.0]}}}, "in_rev-vdW-DF2": {"apart": {"CH2NH2*": "C to 1 Si", "CH2*": "C to 1 Ni and 1 Si", "NH2*": "N to 1 Si"}, "along_the_path": {"before": {"eV_against_the_top_on_the_structures_mesh": -0.81, "parting_C1–N4_Å": 1.5, "bonded": "C to 1 Si; N to 1 Si"}, "top": {"eV_against_the_top_on_the_structures_mesh": 0.0, "parting_C1–N4_Å": 2.2, "bonded": "C to 1 Si; N to 1 Si"}, "after": {"eV_against_the_top_on_the_structures_mesh": -1.22, "parting_C1–N4_Å": 3.21, "bonded": "C to 1 Ni and 1 Si; N to 1 Si"}}, "at_the_top": {"bonds_to_the_slab_Å": {"C1–Si(s)": [1.86], "N4–Si(s)": [1.83]}, "own_bonds_Å": {"C1–H2": 1.1, "C1–H3": 1.09, "N4–H5": 1.03, "N4–H6": 1.03}, "bader_charge_e": -1.11, "bader_charges_e": {"C1": -0.68, "H2": 0.05, "H3": 0.05, "N4": -1.27, "H5": 0.37, "H6": 0.38}, "work_function_eV": {"clean": 4.74, "with_it": 4.09}, "largest_move_of_a_slab_atom_Å": 0.2, "wavenumbers_cm-1": "362i 121 140 186 446 468 554 587 765 779 844 883 1315 1487 2995 3095 3311 3419", "structure_Å": "C1 0.00 0.00 1.76; H2 -0.86 -0.40 2.32; H3 0.78 0.45 2.39; N4 1.09 -1.91 1.70; H5 1.88 -1.81 2.35; H6 0.36 -2.47 2.15; Si(s) -0.31 0.67 0.06; Si(s) 1.50 -2.49 0.01"}}, "run_times": ["a search for a fragment's poses with the learned potential PET-MAD (114 atoms): 273 s on 16 vCPUs (Intel Xeon).", "a search for a step's saddles with the learned potential PET-MAD (114 atoms): 1,811 s on 16 vCPUs (Intel Xeon).", "rev-vdW-DF2 search for a saddle and its ends in our DFT code, with the learned potential PET-MAD choosing the steps (114 atoms): 1,469 s on 16 vCPUs (Intel Xeon).", "rev-vdW-DF2 relaxation of a slab in our DFT code (108 atoms): 33 s on 16 vCPUs (AMD EPYC).", "rev-vdW-DF2 single point on a slab in our DFT code, with a search for lower electronic states, 3 runs (108 to 114 atoms): 26 to 342 s each on 16 vCPUs (AMD EPYC).", "r²SCAN+rVV10 single point on a slab in our DFT code, with a search for lower electronic states, 2 runs (108 to 114 atoms): 128 to 131 s each on 16 vCPUs (AMD EPYC).", "optB88-vdW single point on a slab in our DFT code, with a search for lower electronic states, 2 runs (108 to 114 atoms): 47 to 60 s each on 16 vCPUs (AMD EPYC).", "RPBE single point on a slab in our DFT code, with a search for lower electronic states, 2 runs (108 to 114 atoms): 42 to 45 s each on 16 vCPUs (AMD EPYC).", "searches for saddles and their ends with a learned potential, and not DFT (114 atoms): 18 s on one shared H100.", "rev-vdW-DF2 force constants of an adsorbate by finite differences in our DFT code (114 atoms): 649 s on 16 vCPUs (AMD EPYC)."]}